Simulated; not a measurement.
{"formula": "Ca2Ag3TaO6", "space_group": "C2/m", "property": "Seebeck coefficient against doping and temperature", "of": {"carriers": "holes"}, "method": {"name": "Boltzmann equation at a constant relaxation time, on r²SCAN's bands with spin–orbit coupling", "program": "The DFT code and BoltzTraP2 26.3.1", "known_error": "In our only tests with gaps over 1 eV in r²SCAN, on three oxides and TiCoSb, whose gaps reach 2.2 eV, it fell short of all 14 measured coefficients, typically by a third."}, "notes": ["BoltzTraP2 interpolated the bands from 531 k-points that symmetry leaves distinct, and misses further points near the edges by about 1 meV.", "Each mass is that of one parabolic band with as many holes and the same conductivity or Seebeck coefficient.", "The values without an axis are for grains of all orientations side by side. In so low a symmetry the axes are the conductivity's principal ones, which are found anew at each doping and temperature.", "While one sign of carrier conducts, the coefficient depends on how the relaxation time changes with energy, and not on its length. The second set of values has scattering in proportion to the density of states, which in doped crystals missed measurements by more, nearly always falling short, and sometimes had the wrong sign.", "Doping only moves the Fermi level in the static crystal's bands, which is crude at 10²¹ per cm³. Phonon drag and polarons are left out, and whether the crystal can be so doped or so heated isn't calculated.", "The remaining notes are on the crystal's structure and ground state.", "r²SCAN puts Cu's and Ag's filled d levels too high, so such a compound's gap is typically 0.8 to 1.5 eV too narrow, and can close."], "caution": "Some of these results are doubtful; see the notes after them.", "values": {"net_doping_per_cm3": [1e+18, 1e+19, 1e+20, 1e+21], "seebeck_coefficient_microvolt_per_K": {"300 K": [793, 595, 397, 200], "600 K": [842, 644, 445, 246], "900 K": [861, 663, 464, 264]}, "seebeck_coefficient_with_scattering_by_density_of_states_microvolt_per_K": {"300 K": [767, 569, 374, 196], "600 K": [867, 669, 471, 276], "900 K": [897, 699, 500, 301]}, "seebeck_coefficient_by_axis_microvolt_per_K": {"best conducting": {"300 K": [793, 594, 396, 198], "600 K": [840, 641, 443, 243], "900 K": [868, 669, 471, 270]}, "second": {"300 K": [804, 606, 408, 212], "600 K": [852, 653, 455, 254], "900 K": [858, 660, 461, 261]}, "third": {"300 K": [768, 569, 371, 172], "600 K": [818, 620, 421, 222], "900 K": [846, 648, 450, 251]}}, "conductivity_over_relaxation_time_1e18_per_ohm_m_s": {"300 K": [0.011, 0.11, 1.1, 11], "600 K": [0.011, 0.11, 1.1, 11], "900 K": [0.01, 0.1, 1.0, 10]}, "conductivity_over_relaxation_time_by_axis_1e18_per_ohm_m_s": {"best conducting": {"300 K": [0.015, 0.15, 1.5, 15], "600 K": [0.014, 0.14, 1.4, 14], "900 K": [0.014, 0.14, 1.4, 14]}, "second": {"300 K": [0.013, 0.13, 1.3, 14], "600 K": [0.014, 0.14, 1.4, 14], "900 K": [0.013, 0.13, 1.3, 13]}, "third": {"300 K": [0.0051, 0.051, 0.5, 4.7], "600 K": [0.0039, 0.039, 0.39, 3.7], "900 K": [0.0034, 0.034, 0.34, 3.3]}}, "fermi_level_below_the_valence_band_top_eV": {"300 K": [-0.17, -0.11, -0.05, 0.02], "600 K": [-0.39, -0.27, -0.15, -0.03], "900 K": [-0.63, -0.45, -0.27, -0.08]}, "conductivity_mass_in_electron_masses": {"300 K": [2.5, 2.5, 2.5, 2.5], "600 K": [2.6, 2.6, 2.6, 2.7], "900 K": [2.8, 2.8, 2.8, 2.8]}, "seebeck_mass_in_electron_masses": {"300 K": [10, 10, 10, 9.6], "600 K": [7.4, 7.4, 7.4, 7.1], "900 K": [5.8, 5.8, 5.7, 5.5]}, "highest_power_factor_over_relaxation_time_1e10_W_per_m_K2_s": {"300 K": 44, "600 K": 64, "900 K": 70}, "doping_at_that_power_factor_per_cm3": {"300 K": 1e+21, "600 K": 1e+21, "900 K": 1e+21}, "seebeck_coefficient_at_that_power_factor_microvolt_per_K": {"300 K": 200, "600 K": 246, "900 K": 264}, "gap_of_these_bands_eV": 2.23}, "structure": {"cell": {"a": 5.827, "b": 10.102, "c": 6.546, "beta": 107.6}, "sites": [["Ag", "2a", 0, 0, 0], ["Ag", "4g", 0, 0.3477, 0], ["Ca", "4h", 0, 0.1667, 0.5], ["Ta", "2d", 0, 0.5, 0.5], ["O", "4i", 0.1522, 0, 0.3289], ["O", "8j", 0.0871, 0.3547, 0.3299]], "relaxed_in": "r²SCAN", "starting_structure": "a guess, made by putting other elements into another crystal's structure, and relaxing or resizing it with learned potentials"}, "ground_state": {"method": "r²SCAN", "program": "dft", "energy_above_hull_meV_per_atom": 0, "magnetic_order": "none"}, "notes_on_the_results": {"notes": ["The bands have a gap of 2.23 eV, against a gap of 2.25 eV without spin–orbit coupling.", "Within 0.3 eV of their top, the valence bands have maxima at the zone-boundary point k = (0, 0, 0.5) (one valley), at the zone-boundary point k = (0, 0, 0.5) (one valley, 0.03 eV lower) and at Γ (one valley, 0.05 eV lower). Here k is in the reciprocal axes of the conventional cell. Valleys with a barrier of under 15 meV between them count as one.", "The highest power factor is sought among the dopings of 10¹⁷ to 10²¹ per cm³ that give the coefficient the carriers' own sign, and leave the Fermi level within 0.5 eV of the gap. At 300, 600 and 900 K it is still rising at one of those limits."]}, "run_times": {"this_property": ["r²SCAN+SOC single point with band energies, 3 runs (12 atoms, 60 k-points): from 22 s (bands at 72 k-points) to 58 s (bands at 298 k-points) on 16 vCPUs (AMD EPYC), summing to 2.0 min.", "BoltzTraP2, band interpolation and Boltzmann transport (12 atoms, 10 bands, 531 irreducible k-points): 7 s on 4 vCPUs (AMD EPYC).", "BoltzTraP2, band interpolation and search for valleys (12 atoms, 10 bands, 531 irreducible k-points): 5 s on 4 vCPUs (AMD EPYC).", "Together these used 34 vCPU-minutes."]}}